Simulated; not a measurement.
{"formula": "FeIr3", "space_group": "C2/m", "property": "Mössbauer parameters", "of": {"nucleus": "193Ir"}, "method": {"name": "r²SCAN", "program": "dft", "known_error": "These runs use the DFT code's usual PAW data, as the ground state did."}, "notes": ["The hyperfine field rests on the calculated magnetic order, leaves out its orbital and dipolar parts, which can be as large, and isn't given as a value. It has hardly been tested at this nucleus, and may be several times off.", "Spin–orbit coupling is left out, which can move the gradients at and beside Ir. In our tests it moved some heavy elements' by next to nothing, and Bi's in Bi₂Se₃ by over half.", "The gradients are those of the magnetic state, whose order, uneven filling of the orbitals or slight distortion can give a site a gradient or an asymmetry that the structure's symmetry forbids.", "A range runs over a site's atoms, which the magnetic state makes differ.", "The line was fitted to shifts from −2.26 to +0.26 mm/s, so one outside that range may be further off.", "The remaining notes are on the crystal's structure and ground state.", "r²SCAN puts the magnetic metals Cr, Fe and Co too low in energy beside many of their compounds, so one that has been made can seem unstable, most of all where that element is among its competing phases.", "r²SCAN can give a metal moments that are too large, or that the real one lacks, and can choose the wrong order."], "caution": "Some of these results are doubtful; see the notes after them.", "values": {"sites": {"Ir1": {"isomer_shift_mm_per_s": 0.27, "quadrupole_splitting_mm_per_s": 1.3, "Vzz_1e21_V_per_m2": 8.36, "asymmetry": 0.25, "Vzz_axis": "at 31° to its shortest bond (to Ir)", "contact_hyperfine_field_T": null}, "Ir2": {"isomer_shift_mm_per_s": 0.35, "quadrupole_splitting_mm_per_s": {"from": -0.23, "to": -0.13}, "contact_hyperfine_field_T": null}}, "mean_isomer_shift_mm_per_s": 0.32}, "structure": {"cell": {"a": 8.915, "b": 2.712, "c": 4.642, "beta": 100.72}, "sites": [["Fe", "2a", 0, 0, 0], ["Ir", "2d", 0, 0.5, 0.5], ["Ir", "4i", 0.251, 0, 0.7518]], "relaxed_in": "r²SCAN", "starting_structure": "a calculated one from the Alexandria database"}, "ground_state": {"method": "r²SCAN", "program": "dft", "energy_above_hull_meV_per_atom": 17, "magnetic_order": "antiferromagnetic"}, "notes_on_the_results": {"notes": ["The parameters are for atoms at rest. Velocities are for the γ ray of 73 keV. The splitting has the sign of eQVzz, for the ground level's tabulated quadrupole moment Q of +751 mb (Stone, IAEA, INDC(NDS)-0833, 2021). A site's number counts its element's sites in the structure's order.", "At Ir1 the calculation gives a contact hyperfine field of size 7.1 T.", "At Ir2, a coarser mesh of k-points changes the quadrupole splitting by 0.06 mm/s.", "So its gradient, in 10²¹ V/m², isn't given as a value: Vzz = −1.37 to −0.86 and η = 0.29 to 0.83.", "At Ir2 the calculation gives a contact hyperfine field of size 18.8 to 20.0 T.", "By Löwdin's projections in the DFT code, Ir1's d orbitals hold 7.95 electrons, and dxy + dx²−y² − (dxz + dyz)/2 − dz² is +0.15, with z along the axis of Vzz; Ir2's d orbitals hold 7.93 electrons, and dxy + dx²−y² − (dxz + dyz)/2 − dz² is +0.03, with z along the axis of Vzz. These counts move charge from anions to cations, so they compare only between sites with like neighbours, and to about 0.03 electron. A positive imbalance makes Vzz more positive, but uneven p orbitals, which aren't counted, often outweigh it.", "The isomer shift is against Ir metal, from the density at the nucleus by a straight line that is fitted to the measured shifts of 7 sites. So few sites make the known error itself unsure, and five of them are complex ions, which we calculated in salts of our own choice."]}, "run_times": {"this_property": ["r²SCAN single point with electric field gradients (16 atoms, 816 k-points, spin-polarised): 4.0 min on 16 vCPUs (Intel Xeon).", "r²SCAN single point with electric field gradients on a coarser k-mesh as a check (16 atoms, 432 k-points, spin-polarised): 2.3 min on 16 vCPUs (Intel Xeon).", "r²SCAN single point (16 atoms, 1,080 k-points, spin-polarised): 3.0 min on 16 vCPUs (Intel Xeon).", "Together these used 2.5 vCPU-hours."]}}